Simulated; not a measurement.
{"formula": "InAl7N8", "space_group": "Cm", "property": "a dopant's or impurity's charge states, levels and formation energy", "of": {"defect": "B on In's site"}, "series": ["Guests on In's site in InAl7N8 (Cm)", "B on In's site in different crystals"], "results": {"r²SCAN": {"method": {"name": "r²SCAN supercell at one k-point, searched from several starting structures in PBEsol, corrected for its size, and set against HSE06's band edges, with the energies of the states that are stable or nearly so from a larger supercell of 128 atoms", "program": "VASP 6.6.1 for the supercells and the alignment of the band edges, and our DFT code for the host's permittivities, gap in HSE06 and competing phases, with our own scripts for the search, the relaxations and the size correction", "known_error": "As it's run here, against 16 measured levels of s and p elements on a site (12 in Si or Ge), this method was 0.09 eV off on average, or 7% of the gap (34% at worst), where guessing mid-gap is 31% off. That passed our mark. It gave no value for 2 more. The tests of the method as it's run here weren't blind: the calculation, and our rules for which values count, were refined after results on those cases had been seen, though nothing was fitted to them. Localised holes have come out as much as 0.8 eV too deep, which for Zn in Ga₂O₃ was 108% of the measured depth. Formation energies were checked only for 8 interstitial 3d metals in Si, and were 0.43 eV (16%) from measured ones on average, and mostly too low.", "formation_energies": "They are VASP's, all raised by 0.08 eV, which is our DFT code's difference from it on single points at a charge of 0, each with its own elements. That is because VASP's PAW files here are lighter."}, "values": {"host_band_gap_in_HSE06_eV": 4.53, "stable_charges": [1, 0], "transition_levels": [{"charges": "+1/0", "rests_on": "the carrier's orbital in the distorted cell without it, which avoids self-interaction", "above_valence_band_eV": 0.87, "below_conduction_band_eV": 3.66, "kind": "hole localised at the defect"}], "formation_energy_with_fermi_level_at_valence_band_top_eV": {"+2": 1.24, "+1": 0.38, "0": 1.25}, "formation_energy_with_fermi_level_in_mid_gap_eV": 1.25, "growth_for_these_energies": {"chemical_potentials_from_elements_at_0_K_eV": {"B": -2.55, "In": 0.0}, "in_equilibrium_with": ["the phases into which the crystal would decompose, in its place", "elemental In", "solid InN from the Materials Project", "solid BN from the Materials Project"]}, "unpaired_electrons": {"+1": 1, "0": 0}, "capture_of_a_carrier": {"charge_before": 1, "captures": "electron", "zero_phonon_line_eV": 3.66, "relaxation_energy_eV": 1.21, "mean_phonon_energy_meV": 59, "huang_rhys_factor": 20.6, "classical_barrier_to_nonradiative_capture_eV": 1.25, "emission_peak_if_radiative_eV": 2.45, "emission_width_at_300_K_eV": 0.69}}, "bader_charges": {"method": "Bader's partition of r²SCAN's density in our DFT code, on VASP's structures and spins, in units of e. They are usually much smaller than formal charges.", "by_the_cell's_charge": {"0": {"guest": 2.17, "atom_that_it_replaces": 1.54, "nearest_neighbours": [{"element": "N", "count": 4, "mean_charge": -2.4, "in_the_perfect_crystal": -2.27}]}}}, "second_code": {"method": "Our DFT code repeated the stable states in r²SCAN as single points on VASP's structures and spins, with its own PAW files and its own energies of the elements. It then searched each for a lower electronic state, with the spin free and the atoms held. The structures, the band edges, any change in a larger supercell and any hydrogen-like estimate are taken from the first calculation, so those aren't checked. For a localised carrier only the closed shell at its structure was repeated, since its energy is taken from that.", "levels_above_valence_band": {"(+1/0)": {"VASP_eV": 0.87, "dft_eV": 0.89, "difference_as_percent_of_the_gap": 0.4}}, "formation_energy_from_the_elements_in_mid_gap": {"VASP_eV": -1.38, "dft_eV": -1.3, "difference_as_percent": 5.6}, "search_by_charge": {"0": "It found no state more than 0.05 eV lower."}}}, "HSE06": {"method": {"name": "HSE06 supercell at one k-point, with the atoms relaxed from where r²SCAN left them after a search in PBEsol, and corrected for its size, with r²SCAN's changes of energy in a larger supercell of 128 atoms", "program": "Our DFT code, after the semilocal runs in VASP 6.6.1, with our own scripts for the search, the relaxations and the size correction", "known_error": "As it's run here, against 18 measured levels of s and p elements on a site (13 in Si or Ge), this method was 0.08 eV off on average, or 9% of the gap (36% at worst), and mostly too high, where guessing mid-gap is 32% off. That passed our mark. The tests of the method as it's run here weren't blind: the calculation, and our rules for which values count, were refined after results on those cases had been seen, though nothing was fitted to them. It usually binds a localised hole less deeply than the study in r²SCAN does."}, "values": {"host_band_gap_eV": 4.54, "stable_charges": [1, 0], "transition_levels": [{"charges": "+1/0", "above_valence_band_eV": 0.6, "below_conduction_band_eV": 3.94}], "capture_of_a_carrier": {"charge_before": 1, "captures": "electron", "zero_phonon_line_eV": 3.94, "relaxation_energy_eV": 1.33, "mean_phonon_energy_meV": 59, "huang_rhys_factor": 22.5, "classical_barrier_to_nonradiative_capture_eV": 1.28, "emission_peak_if_radiative_eV": 2.61, "emission_width_at_300_K_eV": 0.73}}}, "DD-RSH-CAM": {"method": {"name": "DD-RSH-CAM supercell at one k-point, with the atoms relaxed from where r²SCAN left them after a search in PBEsol, and corrected for its size, with r²SCAN's changes of energy in a larger supercell of 128 atoms", "program": "Our DFT code, after the semilocal runs in VASP 6.6.1, with our own scripts for the search, the relaxations and the size correction", "known_error": "As it's run here, against 16 measured levels of s and p elements on a site (13 in Si or Ge), this method was 0.10 eV off on average, or 10% of the gap (42% at worst), and mostly too high, where guessing mid-gap is 31% off. That passed our mark. It gave no value for 2 more. The tests of the method as it's run here weren't blind: the calculation, and our rules for which values count, were refined after results on those cases had been seen, though nothing was fitted to them. Localised holes have come out over 1 eV too deep, which for Li in MgO is over 150% of the measured depth."}, "values": {"host_band_gap_eV": 5.22, "stable_charges": [1, 0], "transition_levels": [{"charges": "+1/0", "above_valence_band_eV": 1.35, "below_conduction_band_eV": 3.87}], "capture_of_a_carrier": {"charge_before": 1, "captures": "electron", "zero_phonon_line_eV": 3.87, "relaxation_energy_eV": 1.32, "mean_phonon_energy_meV": 63, "huang_rhys_factor": 21.1, "classical_barrier_to_nonradiative_capture_eV": 1.22, "emission_peak_if_radiative_eV": 2.55, "emission_width_at_300_K_eV": 0.74}}}}, "agreement": "The functionals r²SCAN, HSE06 and DD-RSH-CAM agree that this defect can turn positive (a donor level), and that it is stable at a charge of +1 and 0. A level counts here however deep it is, and needn't dope the crystal. The one level that can be compared is (+1/0): r²SCAN, HSE06 and DD-RSH-CAM put it 19%, 13% and 26% of the way up their gaps, and differ by 13% of the gap. These results aren't independent: the hybrids start from r²SCAN's structures and spins, or from each other's, and try no other charge, and r²SCAN takes HSE06's band edges.", "formation_energy_from_the_elements_in_mid_gap": {"about": "The guest comes from its element at 0 K, and any atom that it replaces returns to its own, so no compound limits their chemical potentials. The Fermi level is in the middle of HSE06's gap, and each method has its own lowest charge there. The elements have r²SCAN's structures and magnetic orders in each method, but for weak moments and moves worth under 0.05 eV, and any change that r²SCAN found in a larger supercell is added in each. Unless it's noted otherwise, the r²SCAN and rev-vdW-DF2 values are VASP's, shifted by our DFT code's difference from it on single points in r²SCAN. The HSE06 value comes from the same code and supercells as its levels, with no dispersion forces. The rev-vdW-DF2 value comes from single points in VASP on r²SCAN's structures and spins, at each charge within 0.5 eV of the lowest in r²SCAN. HSE06's and rev-vdW-DF2's formation energies haven't been checked against measurements.", "r²SCAN": {"program": "VASP, shifted towards our DFT code", "charge": 0, "energy_eV": -1.3}, "HSE06": {"program": "our DFT code", "charge": 0, "energy_eV": -1.44, "by_charge_with_fermi_level_at_valence_band_top_eV": {"+1": -2.03, "0": -1.44}}, "rev-vdW-DF2": {"program": "VASP, shifted towards our DFT code", "charge": 0, "energy_eV": -1.88}, "agreement": {"on_the_sign": "they agree", "spread_eV": 0.58, "spread_as_percent_of_the_mean_size": 38}}, "explaining_quantities": {"about": "These are for the first supercell, and the charges that came out stable, except those whose energy is only an estimate. Each functional relaxes from the last one's structure, and stops once it's predicted to gain under 8 meV more (16 in r²SCAN, after its first step), so distances may be a few hundredths of an Å off its own minimum, or still the last one's. One k-point can split bonds that should be equal, by as much as 6% for a soft centre in a narrow gap, and so a splitting of that size doesn't show a real distortion. A guest's move off its site may be false too. Orbitals are Kohn–Sham ones at the supercell's one k-point, which misses the band edges, and count from that functional's own valence-band top with no correction for the cell's charge, so they aren't transition levels. The nearest atoms needn't all be bonded.", "host_band_edges_on_r²SCAN's_structure_with_the_mean_potentials_aligned": {"r²SCAN": {"valence_band_top_eV": 0.0, "conduction_band_bottom_eV": 3.81}, "HSE06": {"valence_band_top_eV": -0.63, "conduction_band_bottom_eV": 3.9}}, "host_static_permittivity_in_r²SCAN_principal_values": [8.3, 8.3, 9.5], "r²SCAN": {"moments_and_shares": "within VASP's atomic spheres", "nearest_atoms_of_the_replaced_atom_Å": {"N": [2.08, 2.08, 2.09, 2.11]}, "by_charge": {"+1": {"nearest_atoms_Å": {"N": [1.53, 1.54, 1.54, 2.7]}, "guest_off_its_site_Å": 0.52, "largest_move_of_a_host_atom_Å": 0.46, "percent_of_the_trapped_carrier_on_the_guest": 1}, "0": {"nearest_atoms_Å": {"N": [1.67, 1.67, 1.69, 1.69]}, "guest_off_its_site_Å": 0.04, "largest_move_of_a_host_atom_Å": 0.43, "the_cell's_moment_μB": 0, "highest_filled_orbital": {"eV": -0.03, "percent_on_the_guest": 0}, "lowest_empty_orbital": {"eV": 4.69, "percent_on_the_guest": 1}}}}, "HSE06": {"moments_and_shares": "Hirshfeld's and Voronoi's, in our DFT code", "nearest_atoms_of_the_replaced_atom_Å": {"N": [2.08, 2.08, 2.08, 2.11]}, "by_charge": {"+1": {"nearest_atoms_Å": {"N": [1.53, 1.53, 1.54, 2.7]}, "guest_off_its_site_Å": 0.51, "largest_move_of_a_host_atom_Å": 0.46, "the_cell's_moment_μB": 1, "moment_on_the_guest_μB": 0.01, "highest_filled_orbital": {"eV": -0.11, "percent_on_the_guest": 0}, "lowest_empty_orbital": {"eV": 2.22, "percent_on_the_guest": 3}}, "0": {"nearest_atoms_Å": {"N": [1.66, 1.66, 1.68, 1.68]}, "guest_off_its_site_Å": 0.02, "largest_move_of_a_host_atom_Å": 0.43, "the_cell's_moment_μB": 0, "highest_filled_orbital": {"eV": -0.03, "percent_on_the_guest": 0}, "lowest_empty_orbital": {"eV": 5.47, "percent_on_the_guest": 1}}}}, "DD-RSH-CAM": {"moments_and_shares": "Hirshfeld's and Voronoi's, in our DFT code", "nearest_atoms_of_the_replaced_atom_Å": {"N": [2.08, 2.08, 2.08, 2.11]}, "by_charge": {"+1": {"nearest_atoms_Å": {"N": [1.53, 1.53, 1.54, 2.71]}, "guest_off_its_site_Å": 0.52, "largest_move_of_a_host_atom_Å": 0.46, "the_cell's_moment_μB": 1, "moment_on_the_guest_μB": 0.01, "highest_filled_orbital": {"eV": -0.1, "percent_on_the_guest": 0}, "lowest_empty_orbital": {"eV": 3.47, "percent_on_the_guest": 3}}, "0": {"nearest_atoms_Å": {"N": [1.66, 1.66, 1.68, 1.69]}, "guest_off_its_site_Å": 0.03, "largest_move_of_a_host_atom_Å": 0.43, "the_cell's_moment_μB": 0, "highest_filled_orbital": {"eV": -0.03, "percent_on_the_guest": 0}, "lowest_empty_orbital": {"eV": 6.26, "percent_on_the_guest": 1}}}}}, "structure": {"host": {"relaxed_in": "r²SCAN", "relaxed_by": "our DFT code", "cell": {"a": 10.17, "b": 6.315, "c": 7.464, "beta": 132.77}, "sites": [["In", "2a", 0, 0, 0], ["Al", "2a", 0.0872, 0, 0.6678], ["Al", "2a", 0.5008, 0, 0.0076], ["Al", "2a", 0.5767, 0, 0.6676], ["Al", "4b", 0.2497, 0.2528, 0.5039], ["Al", "4b", 0.3373, 0.2498, 0.1753], ["N", "2a", 0.2086, 0, 0.0022], ["N", "2a", 0.277, 0, 0.6695], ["N", "2a", 0.6919, 0, 0.0059], ["N", "2a", 0.7506, 0, 0.6437], ["N", "4b", 0.0273, 0.2674, 0.1858], ["N", "4b", 0.439, 0.2528, 0.5054]], "starting_structure": "an ordered model of a disordered alloy, made by putting other elements into a structure from the Materials Project or the Crystallography Open Database and relaxing it with the learned potential PET-OMat"}, "defect_in_r²SCAN": {"supercell_vectors_Å": [[-5.07, 6.315, 5.478], [5.07, 6.315, -5.478], [-5.1, 6.315, -5.481]], "the_16_nearest_atoms_from_the_guest_by_charge_Å": {"+1": [["N", -0.07, 1.32, 0.77], ["N", -0.07, -1.33, 0.77], ["N", -0.11, 0.0, -1.54], ["N", 2.7, 0.0, -0.01], ["N", -2.71, 0.0, 0.0], ["Al", -2.05, 1.54, 0.9], ["Al", -2.05, -1.54, 0.9], ["Al", -2.11, 0.0, -1.79], ["Al", 0.5, -1.55, -2.63], ["Al", 0.5, 1.54, -2.63], ["Al", 0.51, 1.51, 2.66], ["Al", 0.51, -1.51, 2.66], ["Al", 0.5, 3.07, -0.03], ["Al", 0.5, -3.07, -0.03], ["Al", 3.03, 1.6, 0.94], ["Al", 3.03, -1.6, 0.93]], "0": [["N", -0.54, 1.37, 0.79], ["N", -0.54, -1.37, 0.79], ["N", 1.69, 0.0, -0.02], ["N", -0.58, 0.0, -1.59], ["Al", 2.42, 1.55, 0.9], ["Al", 2.42, -1.55, 0.9], ["Al", -2.49, -1.51, 0.88], ["Al", -2.49, 1.51, 0.88], ["Al", 2.45, 0.0, -1.81], ["Al", -0.02, -1.54, -2.65], ["Al", -0.02, 1.54, -2.65], ["Al", -0.01, -1.52, 2.66], ["Al", -0.01, 1.53, 2.66], ["Al", -0.02, -3.08, -0.02], ["Al", -0.02, 3.08, -0.02], ["Al", -2.55, 0.0, -1.78]]}}}, "notes": {"on all the methods": ["Charges from +2 to −2 were calculated, in a supercell of 64 atoms whose images lie 9.8 Å apart. There, at one mean-value k-point, away from Γ, VASP relaxed 43 defect structures with PBEsol, and then, with r²SCAN, the best at each charge that the defect held. A relaxation stops, often at its first step in the second functional, once it is predicted to gain under 4 meV more in the first or 8 meV in the second (16 after its first step), and that gain is counted. One that runs out of steps may have up to 50 meV left. The size correction (after Kumagai and Oba) uses a static permittivity of 8.3 to 9.5 by axis. Of the structures in PBEsol, 16 began from random distortions, at charges of +2 and 0, and nine of these came to no usable end. Where PBEsol left other forms near the best there, the lowest few were relaxed in r²SCAN too. Last, one in PBEsol began from the best structure of a nearby charge. That stage found no clearly lower state that is counted.", "An electron that might trap itself beside it wasn't sought.", "Only the nearest neighbours are listed, so longer bonds may be left out.", "Every value leaves out spin–orbit coupling, which in r²SCAN hardly changes the host's gap.", "The host was relaxed with its symmetry kept. On a coarser k-mesh that both codes took, VASP's gap with the supercell's PAW files differs from our DFT code's in HSE06 by −0.011 eV (−0.2%), and in DD-RSH-CAM by −0.041 eV (−0.8%). The conduction-band bottom is set by our DFT code's gap, so depths below it from VASP's cells would change by as much against VASP's own.", "DD-RSH-CAM's share of exact exchange comes from the electronic permittivity in r²SCAN, and wasn't made self-consistent. Fitted to the screening in the random-phase approximation on r²SCAN's bands, its inverse range is 1.43 Å⁻¹.", "The search can still miss a lower structure. In 91 settled defects of a random sample, twelve further random starting structures at each charge that they held lowered the least energy at some Fermi level by over 0.1 eV in 11, in r²SCAN's first supercell. The median of those falls was 0.4 eV (17% of the gap), and the largest 1.9 eV. Counting unstable charges too, 27 of 424 states fell by over 0.1 eV. This record's values include no such further random structures.", "To scale any error here, 0.1 eV is 2.2% of this crystal's gap in HSE06. The tests and other runs of ours that the methods' notes cite mostly used earlier builds of the programs."], "on r²SCAN": ["Aligned by the mean electrostatic potential, HSE06's valence-band top lies 0.63 eV below r²SCAN's, and its conduction-band bottom 0.09 eV above r²SCAN's, whose gap is 3.81 eV with the supercell's settings. Unless it is said below, a deep level stays put while those edges move, so its depth changes by that edge's shift.", "With r²SCAN, VASP also relaxed the states that are stable or nearly so in a larger supercell, of 128 atoms whose images lie 12.0 Å apart, and corrected them likewise. That changed their energies by +0.08 eV at +2, +0.09 eV at +1 with the hole trapped and +0.03 eV at 0. The results include those changes, while the structures and the relaxation that follows a capture are the first cell's. Any other charge takes the change of the nearest one that was repeated without a trapped carrier. Counting from the valence-band top, the first cell alone gave (+1/0) at 0.93 eV.", "At the level (+1/0) the hole is localised on a single N (one with 3 Al and 1 B neighbours). Its energy is taken from the orbital that it empties, in the distorted cell with that orbital filled, since r²SCAN would spread it out, and moves with the valence-band top from r²SCAN to HSE06.", "At a charge of 0, it has 4 N at 1.68 Å, where In had 4 N at 2.08 to 2.11 Å. At a charge of +1 the defect has the localised hole. 69% of its orbital is on one N. The N's bond to B, of 1.69 Å, lengthens by 1.02 Å, and its 3 bonds to Al, of 1.95 Å, shorten by 0.05 Å. The N moves 0.56 Å relative to those neighbours. A bond breaks between one B and one N, which part from 1.69 to 2.70 Å.", "By these energies the crystal can't form from N₂ at 1000 K and 1 bar (−1.03 eV for N), so, of the growths that its competing phases allow, the one that needs the least of that gas is taken, whether or not it is the best. These energies put the crystal 45 meV per atom above its competing phases of other formulas, so it is taken as level with them, which narrows the chemical potentials' range or fixes them.", "At a charge of +1 the defect can capture an electron from the conduction-band bottom, which frees 3.66 eV. The atoms then move, by 3.0 amu^½ Å in mass-weighted distance, and give 1.21 eV to phonons, so the emission peaks at 2.45 eV. Of that relaxation, 0.23 eV is the correction for the cell's size, mostly for the ions' polarisation beyond it. The motion and its forces are only those within the cell. By the forces that set off that motion, the phonons' mean energy is 59 meV, and so the Huang–Rhys factor is 21. That makes the band 0.63 eV wide at half its height in the cold, and 0.69 eV at 300 K. The two states' parabolas cross 1.2 eV up, which is the classical barrier to capture without light. Any error in HSE06's gap passes into these energies. Stiff modes rule the phonons' mean energy, so the Huang–Rhys factor is a lower bound. In our tests of an earlier version of this method in GaN, emission peaks were 0.15 to 0.9 eV too low, or 4 to 26% of its gap.", "With the Fermi level at the valence-band top, the formation energy is 11.71 eV at a charge of −2. By these runs that charge is never stable, and in a larger cell the defect may not keep it.", "HSE06 often makes so wide a gap too narrow, by a few tenths of an eV or, in the widest, by over 2 eV, so levels may lie further from one edge or both than is given, and one just inside the true gap may be missed. The edges' error also passes into the formation energies of charged states, and of those with a shallow or localised carrier.", "The chemical potentials rest on energies at 0 K in r²SCAN, by our DFT code, of the elements, the host and any competing phases, each relaxed within its symmetry and searched for lower magnetic states in small cells. Those phases were picked from lists of known and predicted crystals by earlier calculations and learned potentials' estimates, so one may have been missed. Unmeasured cells that seem to be only the host with a little of the guest weren't counted."], "on HSE06": ["Our DFT code then relaxed the perfect cell and five of the defect's structures in HSE06, on the same lattice. The perfect cell's atoms moved by up to 0.01 Å, which gained 0.01 eV, and the defect's structures were given the same moves beforehand. The valence-band top and the gap of 4.54 eV are HSE06's by our DFT code for the crystal's own cell, whose atoms were relaxed likewise, but on a k-mesh and with its symmetry kept. That widened the gap by 0.01 eV.", "At each structure's end our DFT code searched for a lower electronic state, with the net spin free. The atoms were held in that search, so it can miss a state that is lower only once they have moved. For the states that count it found none more than 0.03 eV lower.", "With r²SCAN, VASP also relaxed the states that are stable or nearly so in a larger supercell, of 128 atoms whose images lie 12.0 Å apart, and corrected them likewise. That changed their energies by +0.08 eV at +2, +0.09 eV at +1 and +0.03 eV at 0. HSE06 wasn't run in that cell, and its energies at those charges are given the same changes. Any other charge takes the change of the nearest one that was repeated without a trapped carrier. Where its own hole is spread and not trapped, that state takes the change of the one without it.", "As the Fermi level rises through the gap, the defect's charge goes from +1 to 0. (+1/0) lies 0.60 eV above the valence-band top and 3.94 eV below the conduction-band bottom. No negative state was found to be stable in the gap.", "Counting from the valence-band top, the study from r²SCAN's energies, in HSE06's gap of 4.53 eV on r²SCAN's structure, has (+1/0) at 0.87 eV. That study's energy at a charge of +1 isn't plain r²SCAN's, whose self-interaction tends to spread a carrier. The trapped hole's energy is taken from its orbital, as calculated in the same structure without that carrier.", "At a charge of 0, it has 4 N at 1.67 Å, where In had 4 N at 2.07 to 2.10 Å. At a charge of +1, with one unpaired electron and 69% of the atoms' spin on one N, it has 3 N at 1.53 Å, where In had 4 N at 2.07 to 2.10 Å (of which 1 N is now 2.70 Å away), and lies 0.5 Å off the site.", "At a charge of +2 it can rearrange, but the best such structure that was found misses being stable by 0.54 eV where it comes nearest: it has 4 N at 1.51 to 2.12 Å, where In had 4 N at 2.07 to 2.10 Å, and lies 0.4 Å off the site, and one N atom has moved 1.3 Å towards the defect's site.", "The defect's own relaxation in HSE06 gained 0.01 eV at +2, 0.01 eV at +1, 0.00 eV at 0 and 0.01 eV at −2. With self-interaction taken out, the study in r²SCAN traps a hole 0.87 eV from the valence-band top, at a charge of +1. Methods can differ by half an eV or more on such a carrier, even on one structure.", "At a charge of +1 the defect can capture an electron from the conduction-band bottom, which frees 3.94 eV. The atoms then move, by 3.0 amu^½ Å in mass-weighted distance, and give 1.33 eV to phonons, so the emission peaks at 2.61 eV. Of that relaxation, 0.22 eV is the correction for the cell's size, mostly for the ions' polarisation beyond it. The motion and its forces are only those within the cell. By the forces that set off that motion, the phonons' mean energy is 59 meV, and so the Huang–Rhys factor is 22. That makes the band 0.66 eV wide at half its height in the cold, and 0.73 eV at 300 K. The two states' parabolas cross 1.3 eV up, which is the classical barrier to capture without light. Any error in HSE06's gap passes into these energies. Stiff modes rule the phonons' mean energy, so the Huang–Rhys factor is a lower bound. This hybrid's light, as it's calculated here, wasn't checked against measurement.", "HSE06 often makes so wide a gap too narrow, by a few tenths of an eV or, in the widest, by over 2 eV, so levels may lie further from one edge or both than is given, and one just inside the true gap may be missed.", "The search can miss holes that are trapped on separate anions, and the hybrid was given a further start for them only where its notes say so, on one choice of atoms. So a state with several holes may lie lower than any here, by some tenths of an eV or more, which would move or add levels on the valence band's side."], "on DD-RSH-CAM": ["Our DFT code then relaxed the perfect cell and five of the defect's structures in DD-RSH-CAM, on the same lattice. The perfect cell's atoms moved by up to 0.01 Å, which gained 0.01 eV, and the defect's structures were given the same moves beforehand. The valence-band top and the gap of 5.22 eV are DD-RSH-CAM's by our DFT code for the crystal's own cell, whose atoms were relaxed likewise, but on a k-mesh and with its symmetry kept. That widened the gap by 0.01 eV. DD-RSH-CAM's share of exact exchange falls from 100% at short range to 22% at long range, which is the inverse of the crystal's electronic permittivity, and is half way between at 0.3 Å.", "At each structure's end our DFT code searched for a lower electronic state, with the net spin free. The atoms were held in that search, so it can miss a state that is lower only once they have moved. For the states that count it found none more than 0.03 eV lower.", "With r²SCAN, VASP also relaxed the states that are stable or nearly so in a larger supercell, of 128 atoms whose images lie 12.0 Å apart, and corrected them likewise. That changed their energies by +0.08 eV at +2, +0.09 eV at +1 and +0.03 eV at 0. DD-RSH-CAM wasn't run in that cell, and its energies at those charges are given the same changes. Any other charge takes the change of the nearest one that was repeated without a trapped carrier. Where its own hole is spread and not trapped, that state takes the change of the one without it.", "As the Fermi level rises through the gap, the defect's charge goes from +1 to 0. (+1/0) lies 1.35 eV above the valence-band top and 3.87 eV below the conduction-band bottom. No negative state was found to be stable in the gap.", "Counting from the valence-band top, the study from r²SCAN's energies, in HSE06's gap of 4.5 eV, has (+1/0) at 0.87 eV. That puts (+1/0) 3.66 eV below HSE06's conduction-band bottom. That study's energy at a charge of +1 isn't plain r²SCAN's, whose self-interaction tends to spread a carrier. The trapped hole's energy is taken from its orbital, as calculated in the same structure without that carrier.", "At a charge of 0, it has 4 N at 1.67 Å, where In had 4 N at 2.07 to 2.11 Å. At a charge of +1, with one unpaired electron and 71% of the atoms' spin on one N, it has 3 N at 1.53 Å, where In had 4 N at 2.07 to 2.11 Å (of which 1 N is now 2.72 Å away), and lies 0.5 Å off the site.", "At a charge of +2 it can rearrange, but the best such structure that was found misses being stable by 0.11 eV where it comes nearest: it has 4 N at 1.50 to 2.12 Å, where In had 4 N at 2.07 to 2.11 Å, and lies 0.4 Å off the site, and one N atom has moved 1.3 Å towards the defect's site.", "The defect's own relaxation in DD-RSH-CAM gained 0.02 eV at +2, 0.02 eV at +1, 0.01 eV at 0 and 0.02 eV at −2. With self-interaction taken out, the study in r²SCAN traps a hole 0.87 eV from the valence-band top, at a charge of +1. Methods can differ by half an eV or more on such a carrier, even on one structure.", "At a charge of +1 the defect can capture an electron from the conduction-band bottom, which frees 3.87 eV. The atoms then move, by 3.1 amu^½ Å in mass-weighted distance, and give 1.32 eV to phonons, so the emission peaks at 2.55 eV. Of that relaxation, 0.22 eV is the correction for the cell's size, mostly for the ions' polarisation beyond it. The motion and its forces are only those within the cell. By the forces that set off that motion, the phonons' mean energy is 63 meV, and so the Huang–Rhys factor is 21. That makes the band 0.68 eV wide at half its height in the cold, and 0.74 eV at 300 K. The two states' parabolas cross 1.2 eV up, which is the classical barrier to capture without light. Any error in DD-RSH-CAM's gap passes into these energies. Stiff modes rule the phonons' mean energy, so the Huang–Rhys factor is a lower bound. This hybrid's light, as it's calculated here, wasn't checked against measurement.", "The search can miss holes that are trapped on separate anions, and the hybrid was given a further start for them only where its notes say so, on one choice of atoms. So a state with several holes may lie lower than any here, by some tenths of an eV or more, which would move or add levels on the valence band's side."]}, "run_times": ["HSE06 single point, with a search for lower states, in our DFT code, 2 runs (64 atoms): 117 to 257 s each on 8 vCPUs (Intel Xeon).", "HSE06 relaxation, with a search for lower states, in our DFT code, 6 runs (64 atoms): 109 to 330 s each on 8 vCPUs (AMD EPYC, Intel Xeon).", "HSE06 band edges of the host in our DFT code (16 atoms): 20 s on 16 vCPUs (AMD EPYC).", "HSE06 relaxation of the host's own cell in our DFT code (16 atoms): 82 s on 8 vCPUs (Intel Xeon).", "HSE06 band edges of the host in our DFT code (16 atoms): 69 s on 8 vCPUs (Intel Xeon).", "DD-RSH-CAM single point, with a search for lower states, in our DFT code, 2 runs (64 atoms): 163 to 164 s each on 8 vCPUs (AMD EPYC, Intel Xeon).", "DD-RSH-CAM relaxation, with a search for lower states, in our DFT code, 6 runs (64 atoms): 198 to 1,146 s each on 8 vCPUs (AMD EPYC, Intel Xeon).", "DD-RSH-CAM band edges of the host in our DFT code (16 atoms): 29 s on 16 vCPUs (AMD EPYC).", "DD-RSH-CAM relaxation of the host's own cell in our DFT code (16 atoms): 123 s on 8 vCPUs (Intel Xeon).", "DD-RSH-CAM band edges of the host in our DFT code (16 atoms): 55 s on 8 vCPUs (Intel Xeon).", "HSE06 single point of a reference in our DFT code, 2 runs (1 to 12 atoms): 19 to 24 s each on 8 vCPUs (AMD EPYC).", "r²SCAN single point, with a search for lower states, in our DFT code, 3 runs (64 atoms): 25 to 69 s each on 8 vCPUs (AMD EPYC, Intel Xeon).", "r²SCAN single point of a reference in our DFT code, 2 runs (1 to 12 atoms): 3 to 5 s each on 8 vCPUs (AMD EPYC)."]}